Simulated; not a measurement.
{"formula": "Na6VI8", "space_group": "Fm-3m", "property": "Bader charges", "method": {"name": "r²SCAN+U+rVV10 (U = 1 eV on V), with Bader's analysis of the density", "program": "our DFT code", "known_error": "In our tests on over 100 crystals, our DFT code's and VASP's mean charges of an element differed by 0.01 e in the median, and by about 0.3 e at most, in perchlorates, where our DFT code's match a calculation with all the electrons."}, "notes": ["Sites are numbered by element in the order of the structure's list, and are given only where an element's atoms differ by 0.05 e or more.", "A Bader charge is not an oxidation state: in a salt it's usually smaller, and in an alloy it also counts how the atoms share the space.", "Our own script averages the atoms' charges, and gives any maximum of the density on a bond between two like atoms of a non-metal or metalloid to those atoms.", "The values leave out spin–orbit coupling.", "The remaining notes are on the crystal's structure and ground state.", "In our tests on five chlorides and bromides, the gap in r²SCAN with a U was up to 1.5 eV too narrow.", "r²SCAN+U+rVV10 can choose the wrong magnetic order, or give one to a crystal that really has none."], "caution": "The crystal's structure or ground state is in some doubt; see the notes after the results.", "values": {"mean_charges_e": {"Na": 0.86, "V": 1.25, "I": -0.8}, "charges_of_unlike_sites_e": {"I1": -0.86, "I2": -0.78}, "mean_basin_volumes_Å3": {"Na": 10.0, "V": 14.0, "I": 53.1}}, "structure": {"cell": {"a": 12.659}, "sites": [["Na", "24d", 0, 0.25, 0.25], ["V", "4a", 0, 0, 0], ["I", "8c", 0.25, 0.25, 0.25], ["I", "24e", 0.2308, 0, 0]], "relaxed_in": "r²SCAN+U+rVV10 (U = 1 eV on V)", "starting_structure": "a calculated one, made by putting other elements into a structure from the Materials Project or the Crystallography Open Database and relaxing it with the learned potential PET-OMat"}, "ground_state": {"method": "r²SCAN+U+rVV10", "program": "our DFT code", "energy_above_hull_meV_per_atom": 15, "magnetic_order": "antiferromagnetic", "kind_of_order_is_decided_in_this_method": false}, "notes_on_the_results": {"notes": ["The remaining notes are on the crystal's structure and ground state.", "The magnetic order is undecided, since the lowest states are too close to rank with confidence. The spins lie 9.0 Å or more apart and hardly couple, so they would be paramagnetic at all but the lowest temperatures.", "The gap depends on the order: in r²SCAN+U+rVV10 and on the same k-points, another state, with a net moment of 3.0 μB per formula unit, has a gap that is 0.08 eV narrower."]}, "run_times": {"this_property": ["Our DFT code, r²SCAN+U+rVV10 single point with Bader charges (30 atoms, 54 k-points, spin-polarised): 3.0 min on 16 vCPUs (Intel Xeon)."]}}